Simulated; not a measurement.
{"formula": "Bi3InTe6", "space_group": "Cmc2_1", "property": "band gap under pressure", "method": {"name": "r²SCAN+rVV10, from cells of slightly less and more volume with the shape and atoms relaxed, at 0 K", "program": "dft", "known_error": "In our tests of r²SCAN on nine mostly stiff crystals without moments, the gap's dE/d ln V was on average 1.0 eV from the measured one and its dE/dP 7 meV per GPa, though a soft crystal's error per GPa can be many times that."}, "notes": ["The remaining notes are on the crystal's structure and ground state.", "The ground state's band edges weren't searched for again with spin–orbit coupling, so its gap with that may be too wide. The ground state's two gaps alone don't show whether spin–orbit coupling has inverted the bands.", "Without spin–orbit coupling, the gap in r²SCAN+rVV10 of a compound of Pb, Bi or Po can be far wider than the real one, as it is in PbTe and Bi₂Te₃.", "With spin–orbit coupling a gap in r²SCAN+rVV10 is usually too narrow, unless the bands are inverted, so it needn't be nearer the real one than the gap without."], "caution": "Some of these results are doubtful; see the notes after them.", "structure": {"cell": {"a": 12.346, "b": 15.426, "c": 7.385}, "sites": [["Bi", "4a", 0, 0.0856, 0], ["Bi", "8b", 0.1822, 0.392, 0.1138], ["In", "4a", 0, 0.3046, 0.665], ["Te", "4a", 0, 0.2741, 0.2973], ["Te", "4a", 0, 0.4648, 0.8462], ["Te", "8b", 0.168, 0.0369, 0.3038], ["Te", "8b", 0.1715, 0.2255, 0.8574]], "relaxed_in": "r²SCAN+rVV10", "starting_structure": "a calculated one from the Alexandria database"}, "values": {"gap_slope_with_pressure_meV_per_GPa": null, "gap_slope_with_log_volume_eV": null, "least_direct_gap_slope_with_log_volume_eV": null, "hydrostatic_bulk_modulus_GPa": 25.4}, "ground_state": {"method": "r²SCAN+rVV10", "program": "dft", "energy_above_hull_meV_per_atom": 111, "band_gap_eV": 0.54, "band_gap_with_spin_orbit_eV": 0.19, "magnetic_order": "none"}, "notes_on_the_results": {"notes": ["With 2% less and more volume (steps of 0.02 in ln V), and the shape and atoms relaxed, the pressure changes by +0.52 and −0.50 GPa, which is a bulk modulus of 25.4 GPa. Each 1% of volume changes a by 0.21%, b by 0.56% and c by 0.22%.", "The r²SCAN+rVV10 gap changes by −56 meV when squeezed and by +32 meV when stretched. Those make no single slope. The squeezed side alone gives a dE/d ln V of 2.79 eV and the stretched side 1.58, and neither counts as a result.", "The least direct gap changes by +17 meV when squeezed and by −54 meV when stretched. Those make no single slope. The squeezed side alone gives a dE/d ln V of −0.86 eV and the stretched side −2.72, and neither counts as a result.", "Its elastic constants didn't settle whether the structure is mechanically stable, and these results are for it with its symmetry kept.", "Spin–orbit coupling more than halves the gap in r²SCAN+rVV10, so these values, which leave it out, may be far off."]}, "run_times": {"this_property": ["r²SCAN+rVV10 relaxation in a fixed cell, 8 runs (20 atoms, 54 k-points): from 68 s (4 steps) to 2.8 min (7 steps) on 16 vCPUs (Intel Xeon), summing to 15 min.", "r²SCAN+rVV10 single point with band energies, 3 runs (20 atoms, 48 k-points, bands at 24 k-points): 35 to 49 s each on 16 vCPUs (Intel Xeon), summing to 2.1 min.", "Together these used 4.5 vCPU-hours."]}}